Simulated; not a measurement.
{"material": "YSb on CdSe(0001)", "family": "semiconductors under one contact", "design": {"semiconductor": "CdSe", "face": "(0001)", "contact": "YSb"}, "name": "YSb on CdSe(0001)", "semiconductor": "CdSe", "semiconductor_face": "(0001)", "contact": "YSb", "contact_structure": "rock salt", "contact_space_group": "Fm-3m", "spin": "none, so any magnetic order is left out", "terminating_element": null, "segregated_element": null, "method": "Periodic cells of alternating semiconductor and contact, each with two interfaces and its own orientation of the contact, which takes the strain. The learned potential PET-MAD chose each cell's endings and arrangement. Our DFT code then relaxed all but the semiconductor's middle in r²SCAN (PAW, 480 eV). A barrier joins r²SCAN's Fermi level to the bulk's HSE06 band edges through the electrostatic potential in that middle, with spin–orbit coupling in the valence edge. It is the named face's, and the interface energy is the mean of that face's and the opposite one's. The interface energy is against the bulk semiconductor and the strained contact, whose strain energy is the learned potential's, at the chemical potentials given, which are in the middle of any range that is left free, and against the pure element for any added atoms. That with no reservoir has each cell at the potentials that favour it least, of those that the two crystals allow. A relaxation has settled once its forces are under 0.12 eV/Å and the next step promises under 0.03 eV, or once they are under 0.35 eV/Å and two steps have gained under 0.03 eV.", "check_against_measurements": {"summary": "The calculated electron barriers were compared with 84 published values, for cleanly laid metals and a few silicides on 16 semiconductors, and their difference between two semiconductors under one contact was 0.42 eV off (root mean square), or 0.38 eV without two partly finished cases. Diamond, SiC, GaN and ZnO were then set aside, as their barriers had been 0.6 to 1.2 eV off in separate checks of changing the contact, and on the other eleven it was 0.30 eV off, against 0.58 eV for predicting none, with barriers that were 0.16 eV too low on average, and nearly 0.4 eV on ZnS, ZnTe and CdTe. The difference between two contacts on one III–V crystal was worse than predicting none, and so was that between two nitrides or other such compounds on Si or Ge. On Ge, counting a later comparison, six of the seven contacts that were calculated under 0.35 eV measure 0.49 to 0.60. The ordered alloys, InAs, GaSb, AlSb, AlP, BP, BAs, BeTe, CdSe, the polar faces of CdS, compound contacts on any of these but Si and Ge, hole barriers, interface energies and the effect of changing the face are unchecked.", "properties": {"electron barrier": {"bar": "missed, with an error in a change of 0.42 eV, against a bar of 0.40 and 1.50 for predicting no change, once two partly finished cases are counted", "least_change_taken_as_resolved": "0.45 eV"}}, "failed": {"a barrier's change between two contacts on one III–V crystal": "an error in a change of 0.22 eV, against a bar of 0.40 and 0.17 for predicting no change", "a barrier's change between two nitrides or other such compounds on Si or Ge": "an error in a change of 0.36 eV, against a bar of 0.40 and 0.26 for predicting no change"}}, "notes": ["on this polar face the barrier is rough, as the potential's slope in the semiconductor's middle is followed in a straight line to the face", "every interface is clean and at 0 K; the search lets the outer 3 to 4 Å of each crystal mix, which for a reactive metal can take up most or all of the contact, as that may be only 11 Å thick", "the search is short and can miss the lowest arrangement, and the barriers have no image lowering or band bending", "the k-mesh is shifted to leave out the zone's centre, so states at a band's very edge aren't sampled; a negative barrier means that the Fermi level lies in the band, and its size is rough", "VASP supplied the band edges' small steps from the k-mesh to the true extrema, and the spin–orbit shift", "the search could add or remove outer atoms, so the element that meets the contact needn't be the one that usually ends this face"], "caution": "Some of these results are doubtful; see the notes after them.", "electron_barrier_eV": -0.2, "hole_barrier_eV": 1.62, "hse06_band_gap_eV": 1.41, "interface_energy_J_per_m2": -1.18, "interface_energy_with_no_reservoir_J_per_m2": 0.24, "values_are": "means over the cells", "cells_without_a_result": 0, "barrier_standard_error_eV": 0.14, "barrier_standard_error_is": "from the 0.14 eV by which such a contact's cells usually scatter", "chemical_potentials_against_the_elements_eV": {"Cd": -0.76, "Se": -0.76, "Y": -1.42, "Sb": -1.42}, "cells": [{"contact_face": "(111)", "contact_strains_percent": [-1.0, -1.0], "area_angstrom2": 49.1, "formula": "Cd21Sb12Se25Y16", "electron_barrier_eV": -0.2, "hole_barrier_eV": 1.62, "interface_energy_J_per_m2": -1.18, "rough_electron_barrier_at_the_opposite_face_eV": 0.56, "k_mesh": [4, 4, 1], "largest_force_eV_per_angstrom": 0.057, "relaxation_settled": true, "thickest_mixed_layer_angstrom": 1.6, "contact_atoms": 28, "contact_atoms_over_3.6_angstrom_from_the_semiconductors": 21, "structure_from_the_learned_potential": {"lattice_angstrom": [[0.0, 7.528, 0.0], [-6.519, -3.764, 0.0], [-0.13, 3.014, 45.328]], "species": ["Sb", "Sb", "Sb", "Y", "Y", "Y", "Se", "Se", "Se", "Y", "Se", "Cd", "Cd", "Cd", "Se", "Se", "Se", "Cd", "Cd", "Cd", "Se", "Se", "Se", "Cd", "Cd", "Cd", "Se", "Se", "Se", "Cd", "Cd", "Cd", "Se", "Se", "Se", "Cd", "Cd", "Cd", "Se", "Se", "Se", "Cd", "Cd", "Cd", "Se", "Se", "Se", "Cd", "Cd", "Cd", "Se", "Se", "Se", "Y", "Y", "Y", "Sb", "Sb", "Sb", "Y", "Y", "Y", "Sb", "Sb", "Sb", "Y", "Y", "Y", "Sb", "Sb", "Sb", "Y", "Y", "Y"], "cartesian_positions_angstrom": [[-4.235, 1.983, -19.287], [-6.391, -1.774, -19.283], [-2.046, 5.756, -19.282], [-2.021, 0.738, -17.462], [-4.204, 4.512, -17.46], [-6.455, 0.696, -17.449], [-4.196, -0.421, -15.971], [-6.29, 3.215, -15.95], [-2.177, 3.168, -15.924], [-4.33, 1.9, -14.403], [-6.191, 0.857, -12.706], [-2.493, 3.036, -11.981], [-1.29, 6.598, -11.881], [-3.784, 0.222, -11.629], [0.0, 7.543, -9.518], [-2.18, 3.817, -9.372], [-4.344, 0.022, -9.071], [-6.598, -1.298, -8.442], [-2.07, 6.332, -8.378], [-4.377, 2.612, -8.416], [-6.519, -1.255, -5.757], [-2.173, 6.273, -5.757], [-4.346, 2.509, -5.757], [-4.346, 0.0, -4.877], [0.0, 0.0, -4.877], [-2.173, 3.764, -4.877], [-4.346, 0.0, -2.212], [0.0, 0.0, -2.212], [-2.173, 3.764, -2.212], [-6.519, -1.255, -1.332], [-2.173, 6.273, -1.332], [-4.346, 2.509, -1.332], [-6.519, -1.255, 1.332], [-2.173, 6.273, 1.332], [-4.346, 2.509, 1.332], [-4.346, 0.0, 2.212], [0.0, 0.0, 2.212], [-2.173, 3.764, 2.212], [-4.346, 0.0, 4.877], [0.0, 0.0, 4.877], [-2.173, 3.764, 4.877], [-6.519, -1.255, 5.757], [-2.173, 6.273, 5.757], [-4.346, 2.509, 5.757], [-6.518, -1.263, 8.438], [-2.172, 6.265, 8.438], [-4.345, 2.501, 8.438], [-4.344, -0.008, 9.258], [-2.171, 3.756, 9.258], [0.002, -0.008, 9.258], [-4.353, -0.018, 11.957], [-2.18, 3.745, 11.957], [-0.007, 7.509, 11.957], [-4.353, 2.49, 13.335], [-2.18, 6.253, 13.335], [-0.007, 2.49, 13.335], [-0.008, 5.002, 15.205], [-4.354, -2.526, 15.205], [-2.181, 1.238, 15.205], [-0.006, -0.02, 17.002], [-2.179, 3.744, 17.002], [-4.352, -0.019, 17.002], [-4.354, 2.494, 18.817], [-0.007, 2.492, 18.817], [-2.182, -1.272, 18.818], [-2.179, 1.236, 20.613], [-4.352, -2.528, 20.614], [-0.006, 4.999, 20.613], [-0.013, -0.02, 22.424], [-2.176, 3.745, 22.425], [-4.353, -0.011, 22.425], [-4.352, 2.505, 24.215], [0.007, 2.483, 24.215], [-2.19, -1.28, 24.216]]}, "structure_relaxed_in_r2scan": {"lattice_angstrom": [[0.0, 7.528, 0.0], [-6.519, -3.764, 0.0], [-0.132, 2.997, 45.348]], "species": ["Sb", "Sb", "Sb", "Y", "Y", "Y", "Se", "Se", "Se", "Y", "Se", "Cd", "Cd", "Cd", "Se", "Se", "Se", "Cd", "Cd", "Cd", "Se", "Se", "Se", "Cd", "Cd", "Cd", "Se", "Se", "Se", "Cd", "Cd", "Cd", "Se", "Se", "Se", "Cd", "Cd", "Cd", "Se", "Se", "Se", "Cd", "Cd", "Cd", "Se", "Se", "Se", "Cd", "Cd", "Cd", "Se", "Se", "Se", "Y", "Y", "Y", "Sb", "Sb", "Sb", "Y", "Y", "Y", "Sb", "Sb", "Sb", "Y", "Y", "Y", "Sb", "Sb", "Sb", "Y", "Y", "Y"], "cartesian_positions_angstrom": [[-4.234, 1.992, -19.289], [-6.388, -1.759, -19.286], [-2.039, 5.765, -19.288], [-2.022, 0.746, -17.462], [-4.206, 4.531, -17.461], [-6.454, 0.709, -17.434], [-4.191, -0.412, -15.977], [-6.283, 3.226, -15.955], [-2.171, 3.18, -15.953], [-4.334, 1.914, -14.377], [-6.195, 0.82, -12.719], [-2.558, 3.121, -12.006], [-1.282, 6.545, -11.84], [-3.739, 0.242, -11.635], [0.008, 7.538, -9.489], [-2.179, 3.818, -9.363], [-4.348, 0.015, -9.073], [-6.6, -1.294, -8.458], [-2.085, 6.325, -8.392], [-4.372, 2.604, -8.428], [-6.519, -1.255, -5.757], [-2.173, 6.273, -5.757], [-4.346, 2.509, -5.757], [-4.346, 0.0, -4.877], [0.0, 0.0, -4.877], [-2.173, 3.764, -4.877], [-4.346, 0.0, -2.212], [0.0, 0.0, -2.212], [-2.173, 3.764, -2.212], [-6.519, -1.255, -1.332], [-2.173, 6.273, -1.332], [-4.346, 2.509, -1.332], [-6.519, -1.255, 1.332], [-2.173, 6.273, 1.332], [-4.346, 2.509, 1.332], [-4.346, 0.0, 2.212], [0.0, 0.0, 2.212], [-2.173, 3.764, 2.212], [-4.346, 0.0, 4.877], [0.0, 0.0, 4.877], [-2.173, 3.764, 4.877], [-6.519, -1.255, 5.757], [-2.173, 6.273, 5.757], [-4.346, 2.509, 5.757], [-6.524, -1.261, 8.423], [-2.178, 6.267, 8.423], [-4.351, 2.503, 8.423], [-4.35, -0.007, 9.276], [-2.176, 3.757, 9.276], [-0.003, -0.007, 9.276], [-4.36, -0.015, 11.942], [-2.186, 3.748, 11.942], [-0.014, 7.512, 11.942], [-4.356, 2.492, 13.341], [-2.183, 6.255, 13.341], [-0.01, 2.491, 13.34], [-0.011, 5.001, 15.199], [-4.358, -2.527, 15.199], [-2.184, 1.237, 15.199], [-0.01, -0.019, 16.999], [-2.182, 3.745, 16.999], [-4.355, -0.019, 16.999], [-4.355, 2.492, 18.818], [-0.009, 2.49, 18.818], [-2.184, -1.274, 18.819], [-2.181, 1.235, 20.619], [-4.356, -2.529, 20.62], [-0.008, 5.0, 20.619], [-0.014, -0.023, 22.439], [-2.176, 3.742, 22.438], [-4.353, -0.015, 22.436], [-4.352, 2.502, 24.243], [0.004, 2.484, 24.244], [-2.196, -1.284, 24.247]]}}], "notes_on_the_results": {"notes": ["in cell 1 the two interfaces together are rich in the semiconductor's anions, as the search could choose among a face's endings and add atoms; a real contact with fewer to draw on could have another barrier", "at electron barriers under 0.16 eV the Fermi level is inside r²SCAN's own conduction band, whose electrons may hold the barrier up", "in its cell the two crystals have mixed, so the interface isn't abrupt: the barrier there is that of the mixed layer found, and not of the contact's own crystal and face, and the interface energy includes the heat of that reaction, as far as this thin cell and short search let it go", "the search could add or remove atoms at the chemical potentials given, as if from a reservoir, and the interface energy includes what that gained; had the two crystals been their only source, with pure elements left over, the same cells would give 0.24 J/m², or less if those elements reacted in turn", "the calculated gap is 0.2 to 0.4 eV narrower than the measured one"]}, "run_times": ["structure search with the learned potential PET-MAD (74 atoms): 249 s on 16 vCPUs (Intel Xeon).", "r²SCAN relaxation in our DFT code (74 atoms): 97 s on 16 vCPUs (Intel Xeon).", "r²SCAN single point in our DFT code (74 atoms): 222 s on 16 vCPUs (AMD EPYC)."]}